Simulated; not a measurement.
{"material": "amorphous Ca₀.₆Hf₀.₄O₁.₄ on monolayer MoTe₂", "family": "amorphous insulators on monolayer channels", "design": {"channel": "MoTe2", "host": "Ca", "guest": "Hf", "share": 0.4, "nitrogen": 0}, "what": "one cell of amorphous Ca₀.₆Hf₀.₄O₁.₄", "formula": "Ca27Hf18O63", "method": "Quenched from the melt with the learned potential PET-MAD, which also gave the vibrations, and relaxed with its cell in r²SCAN (our DFT code). The gap with vibrations is from one snapshot, so its difference from the gap at rest is noisy. A gap is at Γ. It passes over one filled level for every 20 anions, and up to as many empty ones that are spread over fewer than ten atoms. The optical permittivity is from r²SCAN in VASP.", "check_against_measurements": {"summary": "This method failed its check, against 20 barriers for holes by photoemission on MoS₂ and WS₂ of one or more layers. A change of insulator was 1.31 eV off (root mean square), where 0.5 was allowed and predicting no change gives 1.28. The values were 1.0 eV off, and the worst, one each of TiO₂ and ZnO, 2.5 eV. Three changes of channel on silica were 0.95 eV off, against 0.57. Six conduction edges by internal photoemission were from 0.4 eV too low to 1.4 eV too high. These figures are from before hydrogen was tethered to the anions in the melt. The channel's gap, which the barrier for electrons subtracts, is unchecked, as are the density, the permittivity and the bonds.", "properties": {}}, "caveats": ["By our own rule, a cell is partly crystallised if its cations' strongest Bragg peak is over half a perfect crystal's. Glassy ones have 0.15 to 0.4 of it, and some lie between.", "The hybrid's gaps of these glasses can miss those of real films by about 2 eV either way. Silica's is 9.9 eV against a measured 8.9 (Afanas'ev and Stesmans, 2000)."], "quench_ps": 13.8, "partly_crystallised": false, "density_g_cm3": 5.412, "optical_permittivity_zz": 3.411, "gap_ev": {"r2scan": 4.069, "hse06": 5.067, "dielectric_dependent_pbe0": 6.189, "dielectric_dependent_pbe0_with_vibrations": 5.948}, "cations": {"Ca": {"anions_around": 5.778, "median_bond_angstrom": 2.367}, "Hf": {"anions_around": 5.556, "median_bond_angstrom": 2.084}}, "largest_force_left_ev_angstrom": 0.021, "structure_from_learned_potential": {"lattice_angstrom": [[11.868, 0.0, 0.0], [0.0, 11.868, 0.0], [0.0, 0.0, 11.868]], "sites_fractional": [["Hf", 0.2011, 0.4479, 0.0358], ["Ca", 0.8081, 0.0386, 0.1136], ["Hf", 0.292, 0.8943, 0.2192], ["O", 0.9525, 0.6786, 0.0762], ["Ca", 0.643, 0.1592, 0.4266], ["O", 0.0999, 0.1157, 0.5035], ["Ca", 0.0976, 0.9727, 0.9985], ["Hf", 0.5458, 0.2417, 0.9988], ["O", 0.0238, 0.291, 0.9027], ["O", 0.6257, 0.3576, 0.8883], ["O", 0.0597, 0.5283, 0.9403], ["Ca", 0.3045, 0.4413, 0.5878], ["O", 0.9166, 0.0097, 0.7039], ["O", 0.2414, 0.6001, 0.4927], ["O", 0.6122, 0.6847, 0.1434], ["O", 0.7364, 0.5233, 0.4517], ["Hf", 0.8241, 0.9245, 0.3818], ["O", 0.0548, 0.5732, 0.364], ["Ca", 0.3697, 0.0071, 0.9323], ["Ca", 0.7281, 0.3237, 0.1812], ["Ca", 0.5324, 0.0501, 0.2089], ["Ca", 0.1114, 0.9325, 0.4459], ["O", 0.9588, 0.0946, 0.0017], ["O", 0.8228, 0.7496, 0.3588], ["Hf", 0.982, 0.248, 0.0738], ["O", 0.8067, 0.512, 0.1773], ["O", 0.8866, 0.6384, 0.5815], ["Ca", 0.5868, 0.8056, 0.0043], ["Ca", 0.5818, 0.0281, 0.7537], ["O", 0.3513, 0.7862, 0.3395], ["O", 0.2404, 0.0047, 0.3307], ["O", 0.227, 0.4325, 0.8529], ["O", 0.0176, 0.8258, 0.897], ["O", 0.0728, 0.7832, 0.5535], ["O", 0.679, 0.4201, 0.6586], ["Hf", 0.8183, 0.1113, 0.6276], ["O", 0.4225, 0.3811, 0.7355], ["Ca", 0.8895, 0.492, 0.3396], ["O", 0.0734, 0.4754, 0.6252], ["Ca", 0.9822, 0.1473, 0.3399], ["Ca", 0.8699, 0.4364, 0.6003], ["O", 0.7891, 0.6026, 0.9571], ["O", 0.8321, 0.09, 0.4572], ["O", 0.8446, 0.3503, 0.0253], ["O", 0.4991, 0.0306, 0.4027], ["Hf", 0.279, 0.1767, 0.139], ["Ca", 0.3198, 0.1416, 0.4297], ["O", 0.3722, 0.216, 0.2683], ["O", 0.8963, 0.4608, 0.7859], ["O", 0.7927, 0.7684, 0.7968], ["O", 0.2853, 0.2964, 0.0206], ["Ca", 0.1294, 0.3815, 0.3064], ["Hf", 0.5053, 0.7345, 0.2633], ["O", 0.7039, 0.9796, 0.2831], ["O", 0.5463, 0.3707, 0.1055], ["O", 0.8744, 0.2029, 0.1979], ["O", 0.1851, 0.7869, 0.1604], ["O", 0.5835, 0.7614, 0.4125], ["O", 0.2562, 0.0109, 0.0945], ["O", 0.9189, 0.2481, 0.6493], ["Hf", 0.5183, 0.7478, 0.7438], ["Ca", 0.4379, 0.4043, 0.2634], ["O", 0.4866, 0.8771, 0.6238], ["O", 0.4604, 0.4865, 0.4838], ["Ca", 0.2932, 0.2529, 0.8289], ["Ca", 0.1291, 0.7011, 0.9995], ["Ca", 0.795, 0.7066, 0.1836], ["O", 0.1151, 0.2085, 0.1859], ["O", 0.0409, 0.4161, 0.1254], ["O", 0.4855, 0.1734, 0.8374], ["O", 0.4347, 0.129, 0.0622], ["O", 0.2238, 0.3154, 0.4698], ["O", 0.7576, 0.8636, 0.5318], ["Ca", 0.4109, 0.6742, 0.5058], ["Hf", 0.5689, 0.3026, 0.7314], ["Ca", 0.3832, 0.5402, 0.849], ["Hf", 0.08, 0.6194, 0.5214], ["O", 0.6287, 0.6783, 0.6319], ["O", 0.4594, 0.8742, 0.156], ["O", 0.5048, 0.8859, 0.8557], ["Hf", 0.0814, 0.2714, 0.5521], ["O", 0.1448, 0.2764, 0.7096], ["O", 0.9705, 0.9576, 0.318], ["O", 0.2833, 0.588, 0.0102], ["O", 0.7731, 0.8586, 0.0438], ["O", 0.6291, 0.3315, 0.35], ["Ca", 0.624, 0.5287, 0.0266], ["Ca", 0.0448, 0.1286, 0.7961], ["Ca", 0.9329, 0.8228, 0.6828], ["Hf", 0.5792, 0.9181, 0.4981], ["O", 0.2581, 0.4511, 0.1991], ["O", 0.9768, 0.3376, 0.4292], ["O", 0.6534, 0.0447, 0.5823], ["O", 0.5562, 0.6456, 0.8783], ["O", 0.4344, 0.5926, 0.2758], ["O", 0.5553, 0.2644, 0.5621], ["Ca", 0.7374, 0.5841, 0.7736], ["Ca", 0.8167, 0.3023, 0.8468], ["O", 0.3872, 0.6624, 0.7038], ["O", 0.2068, 0.0686, 0.8684], ["Ca", 0.2411, 0.6287, 0.2796], ["Hf", 0.9129, 0.5106, 0.0384], ["Hf", 0.8673, 0.7655, 0.9435], ["Hf", 0.0659, 0.42, 0.7976], ["Hf", 0.7466, 0.6888, 0.5029], ["Hf", 0.6048, 0.4172, 0.4946], ["O", 0.7093, 0.1759, 0.7489], ["O", 0.6605, 0.1553, 0.0777]]}, "structure_after_r2scan": {"lattice_angstrom": [[11.446, 0.315, 0.23], [0.315, 11.901, -0.061], [0.23, -0.061, 11.96]], "sites_fractional": [["Hf", 0.2171, 0.443, 0.0357], ["Ca", 0.8032, 0.0502, 0.1075], ["Hf", 0.2787, 0.8945, 0.193], ["O", 0.9476, 0.6871, 0.0728], ["Ca", 0.6667, 0.1564, 0.3985], ["O", 0.1266, 0.1082, 0.4941], ["Ca", 0.0956, 0.9734, 0.9592], ["Hf", 0.5109, 0.2511, 0.0157], ["O", 0.0247, 0.2963, 0.9001], ["O", 0.5853, 0.3663, 0.8941], ["O", 0.0676, 0.5293, 0.942], ["Ca", 0.2926, 0.4427, 0.5878], ["O", 0.8902, 0.0159, 0.7121], ["O", 0.2354, 0.6058, 0.4881], ["O", 0.5997, 0.6879, 0.1509], ["O", 0.7404, 0.5182, 0.4681], ["Hf", 0.8444, 0.9152, 0.3835], ["O", 0.0433, 0.5625, 0.3705], ["Ca", 0.3765, 0.019, 0.9089], ["Ca", 0.7144, 0.3302, 0.1786], ["Ca", 0.5349, 0.042, 0.2126], ["Ca", 0.1537, 0.9181, 0.4441], ["O", 0.9552, 0.1037, 0.9939], ["O", 0.8329, 0.7411, 0.3605], ["Hf", 0.9795, 0.2536, 0.0704], ["O", 0.8009, 0.5257, 0.1795], ["O", 0.8795, 0.6435, 0.5942], ["Ca", 0.5718, 0.7974, 0.0024], ["Ca", 0.6815, 0.9821, 0.8104], ["O", 0.3196, 0.8113, 0.34], ["O", 0.2551, 0.0393, 0.2855], ["O", 0.24, 0.4185, 0.8511], ["O", 0.015, 0.8183, 0.8829], ["O", 0.0591, 0.791, 0.5395], ["O", 0.6758, 0.4222, 0.6818], ["Hf", 0.7973, 0.126, 0.6271], ["O", 0.4225, 0.3431, 0.6969], ["Ca", 0.8813, 0.4773, 0.3344], ["O", 0.078, 0.4872, 0.6298], ["Ca", 0.9961, 0.1367, 0.3302], ["Ca", 0.8727, 0.4396, 0.6074], ["O", 0.7813, 0.615, 0.9566], ["O", 0.8333, 0.0765, 0.4618], ["O", 0.8361, 0.3626, 0.0277], ["O", 0.5135, 0.0367, 0.4179], ["Hf", 0.2832, 0.1562, 0.1504], ["Ca", 0.3295, 0.1444, 0.4227], ["O", 0.3886, 0.2183, 0.2623], ["O", 0.8972, 0.4708, 0.7909], ["O", 0.7746, 0.7942, 0.8021], ["O", 0.3163, 0.2883, 0.0276], ["Ca", 0.1315, 0.3813, 0.3025], ["Hf", 0.492, 0.7438, 0.2758], ["O", 0.7317, 0.9754, 0.2755], ["O", 0.5356, 0.3851, 0.1166], ["O", 0.8722, 0.2067, 0.1997], ["O", 0.1877, 0.7721, 0.1459], ["O", 0.5812, 0.7681, 0.415], ["O", 0.2412, 0.0031, 0.0675], ["O", 0.918, 0.2464, 0.6428], ["Hf", 0.4951, 0.7498, 0.7422], ["Ca", 0.4374, 0.4123, 0.285], ["O", 0.4466, 0.8568, 0.6098], ["O", 0.4644, 0.4757, 0.4937], ["Ca", 0.2924, 0.2412, 0.8115], ["Ca", 0.1375, 0.6964, 0.9867], ["Ca", 0.7854, 0.718, 0.1879], ["O", 0.1148, 0.2156, 0.1782], ["O", 0.039, 0.4185, 0.1231], ["O", 0.4832, 0.1743, 0.8538], ["O", 0.4361, 0.1012, 0.0661], ["O", 0.2286, 0.3167, 0.4617], ["O", 0.7572, 0.8624, 0.5302], ["Ca", 0.4088, 0.6695, 0.511], ["Hf", 0.5745, 0.2799, 0.7439], ["Ca", 0.4072, 0.5133, 0.8354], ["Hf", 0.0671, 0.6237, 0.5211], ["O", 0.6217, 0.6896, 0.6335], ["O", 0.4521, 0.8721, 0.1567], ["O", 0.508, 0.8848, 0.8503], ["Hf", 0.0855, 0.2617, 0.5436], ["O", 0.1428, 0.2814, 0.6989], ["O", 0.0016, 0.9457, 0.3284], ["O", 0.3024, 0.5737, 0.9971], ["O", 0.7563, 0.8762, 0.0312], ["O", 0.6344, 0.3364, 0.3577], ["Ca", 0.6081, 0.534, 0.0301], ["Ca", 0.0294, 0.1395, 0.784], ["Ca", 0.9227, 0.8332, 0.6775], ["Hf", 0.5739, 0.9229, 0.5257], ["O", 0.2593, 0.4623, 0.1983], ["O", 0.9787, 0.3249, 0.4242], ["O", 0.6392, 0.0249, 0.6352], ["O", 0.5489, 0.6473, 0.8729], ["O", 0.4243, 0.6052, 0.3035], ["O", 0.6461, 0.2419, 0.5699], ["Ca", 0.7332, 0.6, 0.7725], ["Ca", 0.8068, 0.3237, 0.8525], ["O", 0.3746, 0.647, 0.7075], ["O", 0.2025, 0.0689, 0.8384], ["Ca", 0.2256, 0.6362, 0.2852], ["Hf", 0.9111, 0.5194, 0.0414], ["Hf", 0.8606, 0.77, 0.9416], ["Hf", 0.0717, 0.4249, 0.7988], ["Hf", 0.7432, 0.6906, 0.501], ["Hf", 0.6171, 0.4077, 0.5125], ["O", 0.7213, 0.1756, 0.7822], ["O", 0.6446, 0.169, 0.0941]]}, "run_times": ["r²SCAN and HSE06 on the channel in our DFT code, 2 runs (3 to 12 atoms): 17 to 235 s each on 16 vCPUs (AMD EPYC, Intel Xeon).", "melt, quench and vibrations of the glass with PET-MAD, 6 runs (108 atoms): 1,564 to 2,542 s each on 4 vCPUs (AMD EPYC).", "r²SCAN relaxation of the glass in our DFT code, 6 runs (108 atoms): 190 to 633 s each on 16 vCPUs (AMD EPYC, Intel Xeon).", "levels of the glass in our DFT code, once with HSE06 and twice with dielectric-dependent PBE0, 6 runs (108 atoms): 453 to 905 s each on 16 vCPUs (AMD EPYC, Intel Xeon).", "melt and quench of the film with PET-MAD, 16 runs (156 atoms): 2,237 to 2,769 s each on 4 vCPUs (AMD EPYC).", "relaxation of the sheet on the film with PET-MAD and D3, 16 runs (192 atoms): 594 to 1,136 s each on 4 vCPUs (AMD EPYC).", "r²SCAN+rVV10 relaxation of the stack in our DFT code, 16 runs (192 atoms): 153 to 518 s each on 16 vCPUs (AMD EPYC, Intel Xeon)."]}